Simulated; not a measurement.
{"formula": "BiSbTe3", "space_group": "P2/m", "property": "a dopant's or impurity's charge states, levels and formation energy", "of": {"defect": "Mg on Sb's site"}, "series": ["Guests on Sb's site in BiSbTe3 (P2/m)", "Mg on Sb's site in different crystals"], "results": {"r²SCAN+rVV10": {"method": {"name": "r²SCAN+rVV10 supercell at one k-point, searched from several starting structures in PBEsol, corrected for its size, and set against HSE06's band edges, with the energies of the states that are stable or nearly so from a larger supercell of 100 atoms at four k-points", "program": "VASP 6.6.1 for the supercells and the alignment of the band edges, and our DFT code for the host's permittivities, gap in HSE06 and competing phases, with our own scripts for the search, the relaxations and the size correction", "known_error": "As it's run here, 23 levels of single acceptors were 0.20 eV from measured ones on average, or 48% of their mean depth, and mostly too deep. It gave no value for 1 more, which may be the harder ones. For impurities of all sorts it missed our pass mark in Ge, since it lacked over a fifth of the levels and it often mistook the change from one guest to another: 29 levels were 24% of the gap off on average, and mostly too high. The tests of the method as it's run here weren't blind: the calculation, and our rules for which values count, were refined after results on those cases had been seen, though nothing was fitted to them. With earlier builds and no larger supercell, a blind test missed our pass mark on 15 acceptors, whose depths were 0.20 eV from measured ones on average (75% of the mean depth), and mostly too large. Formation energies were checked only for 8 interstitial 3d metals in Si, and were 0.43 eV (16%) from measured ones on average, and mostly too low.", "formation_energies": "They are VASP's, all shifted by under 0.01 eV, which is our DFT code's difference from it on single points at a charge of −1, each with its own elements. That is because VASP's PAW files here are lighter."}, "values": {"host_band_gap_in_HSE06_eV": 0.6, "stable_charges": [0, -1], "transition_levels": [{"charges": "0/-1", "rests_on": "a hydrogen-like model with r²SCAN's band mass", "above_valence_band_eV": 0.0, "below_conduction_band_eV": 0.6, "kind": "shallow acceptor"}], "formation_energy_with_fermi_level_at_valence_band_top_eV": {"0": 0.41, "-1": 0.41}, "formation_energy_with_fermi_level_in_mid_gap_eV": 0.11, "growth_for_these_energies": {"favours_the_defect": "most", "chemical_potentials_from_elements_at_0_K_eV": {"Mg": -1.96, "Sb": -0.19}, "in_equilibrium_with": ["solid Sb₂Te₃ from the Materials Project", "solid MgTe₂ from the Materials Project", "solid MgTe from the Materials Project"]}}, "bader_charges": {"method": "Bader's partition of r²SCAN+rVV10's density in our DFT code, on VASP's structures and spins, in units of e. They are usually much smaller than formal charges.", "by_the_cell's_charge": {"−1": {"guest": 1.61, "atom_that_it_replaces": 0.6, "nearest_neighbours": [{"element": "Te", "count": 6, "mean_charge": -0.71, "in_the_perfect_crystal": -0.48}]}}}, "second_code": {"method": "Our DFT code repeated the stable states in r²SCAN+rVV10 as single points on VASP's structures and spins, with its own PAW files and its own energies of the elements. It then searched each for a lower electronic state, with the spin free and the atoms held. The structures, the band edges, any change in a larger supercell and any hydrogen-like estimate are taken from the first calculation, so those aren't checked.", "formation_energy_from_the_elements_in_mid_gap": {"VASP_eV": -1.66, "dft_eV": -1.66, "difference_as_percent": 0.0}, "search_by_charge": {"−1": "It found no state more than 0.05 eV lower."}}}, "HSE06": {"method": {"name": "HSE06 supercell at one k-point, with the atoms relaxed from where r²SCAN+rVV10 left them after a search in PBEsol, and corrected for its size, with r²SCAN+rVV10's changes of energy in a larger supercell of 100 atoms at four k-points", "program": "Our DFT code, after the semilocal runs in VASP 6.6.1, with our own scripts for the search, the relaxations and the size correction", "known_error": "As it's run here, 22 levels of single acceptors were 0.12 eV from measured ones on average, or 29% of their mean depth. It gave no value for 2 more, which may be the harder ones. For impurities of all sorts it missed our pass mark in Ge, since it lacked over a fifth of the levels and it often mistook the change from one guest to another: 30 levels were 24% of the gap off on average, and mostly too high. The tests of the method as it's run here weren't blind: the calculation, and our rules for which values count, were refined after results on those cases had been seen, though nothing was fitted to them."}, "values": {"host_band_gap_eV": 0.63, "stable_charges": [0, -1], "transition_levels": [{"charges": "0/-1", "rests_on": "a hydrogen-like model with r²SCAN's band mass", "above_valence_band_eV": 0.0, "below_conduction_band_eV": 0.63, "kind": "shallow acceptor"}]}}, "DD-RSH-CAM": {"method": {"name": "DD-RSH-CAM supercell at one k-point, with the atoms relaxed from where r²SCAN+rVV10 left them after a search in PBEsol, and corrected for its size, with r²SCAN+rVV10's changes of energy in a larger supercell of 100 atoms at four k-points", "program": "Our DFT code, after the semilocal runs in VASP 6.6.1, with our own scripts for the search, the relaxations and the size correction", "known_error": "As it's run here, 20 levels of single acceptors were 0.53 eV from measured ones on average, or 122% of their mean depth, and mostly too deep. We count that as a miss. It gave no value for 4 more, which may be the harder ones. For impurities of all sorts it missed our pass mark in Ge, since it lacked over a fifth of the levels and it often mistook the change from one guest to another: 30 levels were 23% of the gap off on average, and mostly too high. The tests of the method as it's run here weren't blind: the calculation, and our rules for which values count, were refined after results on those cases had been seen, though nothing was fitted to them."}, "values": {"host_band_gap_eV": 0.47, "stable_charges": [0, -1], "transition_levels": [{"charges": "0/-1", "rests_on": "a hydrogen-like model with r²SCAN's band mass", "above_valence_band_eV": 0.0, "below_conduction_band_eV": 0.47, "kind": "shallow acceptor"}]}}}, "formation_energy_from_the_elements_in_mid_gap": {"about": "The guest comes from its element at 0 K, and any atom that it replaces returns to its own, so no compound limits their chemical potentials. The Fermi level is in the middle of HSE06's gap, and each method has its own lowest charge there. The elements have r²SCAN's structures and magnetic orders in each method, but for weak moments and moves worth under 0.05 eV, and any change that r²SCAN found in a larger supercell is added in each. Unless it's noted otherwise, the r²SCAN and rev-vdW-DF2 values are VASP's, shifted by our DFT code's difference from it on single points in r²SCAN. The HSE06 value comes from the same code and supercells as its levels, with no dispersion forces. The rev-vdW-DF2 value comes from single points in VASP on r²SCAN's structures and spins, at each charge within 0.5 eV of the lowest in r²SCAN. HSE06's and rev-vdW-DF2's formation energies haven't been checked against measurements.", "r²SCAN+rVV10": {"program": "VASP, shifted towards our DFT code", "charge": -1, "energy_eV": -1.66}, "HSE06": {"program": "our DFT code", "charge": -1, "energy_eV": -1.7, "by_charge_with_fermi_level_at_valence_band_top_eV": {"−1": -1.38}}, "rev-vdW-DF2": {"program": "VASP, shifted towards our DFT code", "charge": -1, "energy_eV": -1.38}, "agreement": {"on_the_sign": "they agree", "spread_eV": 0.32, "spread_as_percent_of_the_mean_size": 20}}, "explaining_quantities": {"about": "These are for the first supercell, and the charges that came out stable, except those whose energy is only an estimate. Each functional relaxes from the last one's structure, and stops once it's predicted to gain under 8 meV more (16 in r²SCAN, after its first step), so distances may be a few hundredths of an Å off its own minimum, or still the last one's. One k-point can split bonds that should be equal, by as much as 6% for a soft centre in a narrow gap, and so a splitting of that size doesn't show a real distortion. A guest's move off its site may be false too. Orbitals are Kohn–Sham ones at the supercell's one k-point, which misses the band edges, and count from that functional's own valence-band top with no correction for the cell's charge, so they aren't transition levels. The nearest atoms needn't all be bonded.", "host_band_edges_on_r²SCAN+rVV10's_structure_with_the_mean_potentials_aligned": {"r²SCAN+rVV10": {"valence_band_top_eV": 0.0, "conduction_band_bottom_eV": 0.44}, "HSE06": {"valence_band_top_eV": -0.16, "conduction_band_bottom_eV": 0.44}}, "host_static_permittivity_in_r²SCAN_principal_values": [27.1, 157.0, 159.9], "r²SCAN+rVV10": {"moments_and_shares": "within VASP's atomic spheres", "nearest_atoms_of_the_replaced_atom_Å": {"Te": [2.98, 3.01, 3.02, 3.19, 3.2, 3.22]}, "by_charge": {"-1": {"no_atom_moved_in_this_functional": true, "nearest_atoms_Å": {"Te": [2.93, 2.94, 2.97, 3.09, 3.12, 3.16]}, "guest_off_its_site_Å": 0.04, "largest_move_of_a_host_atom_Å": 0.11, "the_cell's_moment_μB": 0, "highest_filled_orbital": {"eV": -0.24, "percent_on_the_guest": 0}, "lowest_empty_orbital": {"eV": 0.71, "percent_on_the_guest": 0}}}}, "HSE06": {"moments_and_shares": "Hirshfeld's and Voronoi's, in our DFT code", "nearest_atoms_of_the_replaced_atom_Å": {"Te": [2.96, 2.99, 3.0, 3.18, 3.2, 3.21]}, "by_charge": {"-1": {"nearest_atoms_Å": {"Te": [2.93, 2.94, 2.95, 3.07, 3.09, 3.14]}, "guest_off_its_site_Å": 0.04, "largest_move_of_a_host_atom_Å": 0.1, "the_cell's_moment_μB": 0, "highest_filled_orbital": {"eV": -0.23, "percent_on_the_guest": 1}, "lowest_empty_orbital": {"eV": 0.97, "percent_on_the_guest": 1}}}}, "DD-RSH-CAM": {"moments_and_shares": "Hirshfeld's and Voronoi's, in our DFT code", "nearest_atoms_of_the_replaced_atom_Å": {"Te": [2.97, 3.0, 3.01, 3.19, 3.2, 3.22]}, "by_charge": {"-1": {"nearest_atoms_Å": {"Te": [2.93, 2.94, 2.96, 3.08, 3.09, 3.15]}, "guest_off_its_site_Å": 0.05, "largest_move_of_a_host_atom_Å": 0.11, "the_cell's_moment_μB": 0, "highest_filled_orbital": {"eV": -0.25, "percent_on_the_guest": 1}, "lowest_empty_orbital": {"eV": 0.79, "percent_on_the_guest": 1}}}}}, "structure": {"host": {"relaxed_in": "r²SCAN+rVV10", "relaxed_by": "our DFT code", "cell": {"a": 7.526, "b": 4.339, "c": 10.692, "beta": 103.61}, "sites": [["Bi", "2m", 0.3967, 0, 0.1951], ["Sb", "2n", 0.1013, 0.5, 0.8084], ["Te", "1a", 0, 0, 0], ["Te", "1e", 0.5, 0.5, 0], ["Te", "2m", 0.2064, 0, 0.646], ["Te", "2n", 0.2771, 0.5, 0.3604]], "starting_structure": "an ordered model of a disordered alloy, made by putting other elements into a structure from the Materials Project or the Crystallography Open Database and relaxing it with the learned potential PET-OMat"}, "defect_in_r²SCAN+rVV10": {"supercell_vectors_Å": [[-7.526, 8.678, 0.004], [5.016, 4.339, 10.388], [2.51, 8.678, -10.393]], "the_16_nearest_atoms_from_the_guest_by_charge_Å": {"-1": [["Te", 1.15, -2.11, -1.67], ["Te", 1.15, 2.15, -1.63], ["Te", -2.42, 0.01, -1.72], ["Te", -1.22, -2.09, 1.93], ["Te", -1.19, 2.13, 1.94], ["Te", 2.5, 0.02, 1.94], ["Sb", 0.04, -4.28, -0.06], ["Bi", -3.73, -2.13, -0.08], ["Bi", -3.72, 2.15, -0.09], ["Sb", 0.02, 4.31, -0.05], ["Bi", 3.75, 2.17, -0.08], ["Bi", 3.75, -2.17, -0.09], ["Sb", -2.46, 0.02, 3.93], ["Bi", 1.28, -2.14, 3.99], ["Bi", 1.27, 2.2, 3.99], ["Te", -2.44, -4.3, -1.8]]}}}, "notes": {"on all the methods": ["Charges from +1 to −1 were calculated, in a supercell of 50 atoms whose images lie 11.5 Å apart. There, at one mean-value k-point, away from Γ, VASP relaxed 25 defect structures with PBEsol, and then, with r²SCAN+rVV10, the best at each charge that the defect held. A relaxation stops, often at its first step in the second functional, once it is predicted to gain under 4 meV more in the first or 8 meV in the second (16 after its first step), and that gain is counted. One that runs out of steps may have up to 50 meV left. The size correction (after Kumagai and Oba) uses a static permittivity of 27 to 160 by axis. Across a direct gap of only 0.47 eV that permittivity may be too large, and so the correction too small. It may also be unconverged. Of the structures in PBEsol, 4 began from random distortions, at a charge of −1. Where PBEsol left other forms near the best there, the lowest few were relaxed in r²SCAN+rVV10 too. That stage found no clearly lower state that is counted.", "Only the nearest neighbours are listed, so longer bonds may be left out.", "Every value leaves out spin–orbit coupling, which in r²SCAN+rVV10 narrows the host's gap by 0.35 eV (78%).", "The host was relaxed with its symmetry kept. On a coarser k-mesh that both codes took, VASP's gap with the supercell's PAW files differs from our DFT code's in HSE06 by −0.069 eV (−11.4%), and in DD-RSH-CAM by −0.055 eV (−11.9%). The conduction-band bottom is set by our DFT code's gap, so depths below it from VASP's cells would change by as much against VASP's own.", "DD-RSH-CAM's share of exact exchange comes from the electronic permittivity in r²SCAN, and wasn't made self-consistent.", "Spin–orbit coupling closes the host's gap in r²SCAN, or nearly does, and may invert its bands, so that gap's change may understate how far the edges move.", "The search can still miss a lower structure. In 91 settled defects of a random sample, twelve further random starting structures at each charge that they held lowered the least energy at some Fermi level by over 0.1 eV in 11, in r²SCAN's first supercell. The median of those falls was 0.4 eV (17% of the gap), and the largest 1.9 eV. Counting unstable charges too, 27 of 424 states fell by over 0.1 eV. This record's values include no such further random structures.", "To scale any error here, 0.1 eV is 17% of this crystal's gap in HSE06. The tests and other runs of ours that the methods' notes cite mostly used earlier builds of the programs."], "on r²SCAN+rVV10": ["Aligned by the mean electrostatic potential, HSE06's valence-band top lies 0.16 eV below r²SCAN+rVV10's, and its conduction-band bottom 0.01 eV above r²SCAN+rVV10's, whose gap is 0.44 eV with the supercell's settings. Unless it is said below, a deep level stays put while those edges move, so its depth changes by that edge's shift.", "With r²SCAN+rVV10, VASP also relaxed the states that are stable or nearly so in a larger supercell, of 100 atoms whose images lie 15.1 Å apart, and corrected them likewise. That changed their energies by +0.05 eV at −1. In that cell they and the perfect crystal were last relaxed with four k-points in place of one, which by itself changed their energies by up to 0.01 eV. The results include those changes, while the structures are the first cell's. Any other charge takes the change of the nearest one that was repeated. Counting from the valence-band top, the first cell alone gave (0/−1) shallow, under 0.01 eV from the valence-band top by a hydrogen-like model.", "The level (0/−1) is shallow: no deeper state of its hole was found by a search that began in PBEsol, and a hydrogen-like model with a calculated band mass of 0.17 free-electron masses binds it by under 0.01 eV. No positive state was found to be stable in the gap (though the crossing (+1/−1) lies only 0.38 eV inside the valence band).", "At a charge of −1, it has 6 Te at 2.93 to 3.16 Å, where Sb had 6 Te at 2.99 to 3.21 Å.", "At a charge of +1 it or the atoms near it can rearrange, but the best such structure that was found misses being stable by 0.75 eV where it comes nearest: it has 6 Te at 2.87 to 3.20 Å, where Sb had 6 Te at 2.99 to 3.21 Å, and lies 0.5 Å off the site, and 2 Te atoms have moved 0.7 to 0.8 Å towards the defect's site, and two Te have formed a bond of 2.85 Å.", "These energies put the crystal 2 meV per atom above its competing phases of other formulas, which is within the functional's error, so it is taken as level with them, which narrows the chemical potentials' range or fixes them.", "With the Fermi level less than 0.19 eV below the conduction-band bottom its energy is below zero, so it would form until it had pushed the Fermi level back.", "The chemical potentials rest on energies at 0 K in r²SCAN+rVV10, by our DFT code, of the elements, the host and any competing phases, each relaxed within its symmetry and searched for lower magnetic states in small cells. Those phases were picked from lists of known and predicted crystals by earlier calculations and learned potentials' estimates, so one may have been missed. Unmeasured cells that seem to be only the host with a little of the guest weren't counted."], "on HSE06": ["Our DFT code then relaxed the perfect cell and three of the defect's structures in HSE06, on the same lattice but without dispersion forces. The perfect cell's atoms moved by up to 0.05 Å, which gained 0.05 eV, and the defect's structures were given the same moves beforehand. The valence-band top and the gap of 0.63 eV are HSE06's by our DFT code for the crystal's own cell, whose atoms were relaxed likewise, but on a k-mesh and with its symmetry kept. That widened the gap by 0.03 eV.", "At each structure's end our DFT code searched for a lower electronic state, with the net spin free. The atoms were held in that search, so it can miss a state that is lower only once they have moved. For the states that count it found none more than 0.03 eV lower.", "With r²SCAN+rVV10, VASP also relaxed the states that are stable or nearly so in a larger supercell, of 100 atoms whose images lie 15.1 Å apart, and corrected them likewise. That changed their energies by +0.05 eV at −1. In that cell they and the perfect crystal were last relaxed with four k-points in place of one, which by itself changed their energies by up to 0.01 eV. HSE06 wasn't run in that cell, and its energies at those charges are given the same changes. Any other charge takes the change of the nearest one that was repeated.", "As the Fermi level rises through the gap, the defect's charge goes from 0 to −1. (0/−1) is shallow: no deeper state of its hole was found, and a hydrogen-like model with a calculated band mass of 0.17 free-electron masses binds it by under 0.01 eV. No positive state was found to be stable in the gap (though the crossing (+1/−1) lies only 0.27 eV inside the valence band).", "Counting from the valence-band top, the study from r²SCAN+rVV10's energies, in HSE06's gap of 0.60 eV on r²SCAN's structure, has (0/−1) shallow, under 0.01 eV from the valence-band top by a hydrogen-like model.", "At a charge of −1, it has 6 Te at 2.93 to 3.14 Å, where Sb had 6 Te at 2.96 to 3.20 Å.", "At a charge of +1 it can rearrange, but the best such structure that was found misses being stable by 0.54 eV where it comes nearest: it has 6 Te at 2.88 to 3.19 Å, where Sb had 6 Te at 2.96 to 3.20 Å, and lies 0.5 Å off the site, and 2 Te atoms have moved 0.7 to 0.8 Å off their sites, and two Te have formed a bond of 2.79 Å.", "In HSE06 some of the charge is in a band at a charge of 0, so that state is left out.", "The defect's own relaxation in HSE06 gained 0.05 eV at +1 and 0.01 eV at −1.", "These further numbers aren't settled. A state at a charge of 0 isn't counted, since some of the charge is in a band. If it is counted, then by HSE06's own states, at +1, 0 and −1, (0/−1) lies 0.12 eV inside the valence band. The energy of so spread a hole depends on the cell. At its one k-point, the perfect crystal's highest filled level lies 0.21 eV below the valence-band top, and the hole gains up to 0.08 eV by exchange with itself.", "A shallow level's depth isn't the hybrid's own, since the model takes the mass and permittivity that the study in r²SCAN used."], "on DD-RSH-CAM": ["Our DFT code then relaxed the perfect cell and three of the defect's structures in DD-RSH-CAM, on the same lattice but without dispersion forces. The perfect cell's atoms moved by up to 0.02 Å, which gained 0.00 eV, and the defect's structures were given the same moves beforehand. The valence-band top and the gap of 0.47 eV are DD-RSH-CAM's by our DFT code for the crystal's own cell, whose atoms were relaxed likewise, but on a k-mesh and with its symmetry kept. That widened the gap by 0.01 eV. DD-RSH-CAM's share of exact exchange falls from 100% at short range to 3% at long range, which is the inverse of the crystal's electronic permittivity, and is half way between at 0.4 Å.", "At each structure's end our DFT code searched for a lower electronic state, with the net spin free. The atoms were held in that search, so it can miss a state that is lower only once they have moved. For the states that count it found none more than 0.03 eV lower.", "With r²SCAN+rVV10, VASP also relaxed the states that are stable or nearly so in a larger supercell, of 100 atoms whose images lie 15.1 Å apart, and corrected them likewise. That changed their energies by +0.05 eV at −1. In that cell they and the perfect crystal were last relaxed with four k-points in place of one, which by itself changed their energies by up to 0.01 eV. DD-RSH-CAM wasn't run in that cell, and its energies at those charges are given the same changes. Any other charge takes the change of the nearest one that was repeated.", "As the Fermi level rises through the gap, the defect's charge goes from 0 to −1. (0/−1) is shallow: no deeper state of its hole was found, and a hydrogen-like model with a calculated band mass of 0.17 free-electron masses binds it by under 0.01 eV. No positive state was found to be stable in the gap (though the crossing (+1/−1) lies only 0.41 eV inside the valence band).", "Counting from the valence-band top, the study from r²SCAN+rVV10's energies, in HSE06's gap of 0.6 eV, has (0/−1) shallow, under 0.01 eV from the valence-band top by a hydrogen-like model.", "At a charge of −1, it has 6 Te at 2.93 to 3.15 Å, where Sb had 6 Te at 2.98 to 3.21 Å.", "In DD-RSH-CAM some of the charge is in a band at a charge of 0, so that state is left out.", "The defect's own relaxation in DD-RSH-CAM gained 0.02 eV at +1 and 0.01 eV at −1.", "These further numbers aren't settled. A state at a charge of 0 isn't counted, since some of the charge is in a band. If it is counted, then by DD-RSH-CAM's own states, at +1, 0 and −1, (0/−1) lies 0.16 eV inside the valence band. The energy of so spread a hole depends on the cell. At its one k-point, the perfect crystal's highest filled level lies 0.23 eV below the valence-band top, and the hole gains up to 0.06 eV by exchange with itself.", "A shallow level's depth isn't the hybrid's own, since the model takes the mass and permittivity that the study in r²SCAN used."]}, "run_times": ["HSE06 single point, with a search for lower states, in our DFT code (50 atoms): 265 s on 8 vCPUs (AMD EPYC).", "HSE06 relaxation, with a search for lower states, in our DFT code, 4 runs (50 atoms): 181 to 786 s each on 8 vCPUs (AMD EPYC, Intel Xeon).", "HSE06 band edges of the host in our DFT code (10 atoms): 12 s on 16 vCPUs (AMD EPYC).", "HSE06 relaxation of the host's own cell in our DFT code (10 atoms): 47 s on 8 vCPUs (AMD EPYC).", "HSE06 band edges of the host in our DFT code (10 atoms): 24 s on 8 vCPUs (AMD EPYC).", "DD-RSH-CAM single point, with a search for lower states, in our DFT code (50 atoms): 837 s on 8 vCPUs (Intel Xeon).", "DD-RSH-CAM relaxation, with a search for lower states, in our DFT code, 4 runs (50 atoms): 168 to 620 s each on 8 vCPUs (AMD EPYC, Intel Xeon).", "DD-RSH-CAM band edges of the host in our DFT code (10 atoms): 14 s on 16 vCPUs (AMD EPYC).", "DD-RSH-CAM relaxation of the host's own cell in our DFT code (10 atoms): 58 s on 8 vCPUs (AMD EPYC).", "DD-RSH-CAM band edges of the host in our DFT code (10 atoms): 74 s on 8 vCPUs (Intel Xeon).", "HSE06 single point of a reference in our DFT code, 2 runs (2 atoms): 17 to 18 s each on 8 vCPUs (AMD EPYC).", "r²SCAN+rVV10 single point, with a search for lower states, in our DFT code, 2 runs (50 atoms): 62 to 94 s each on 8 vCPUs (Intel Xeon).", "r²SCAN+rVV10 single point of a reference in our DFT code, 2 runs (2 atoms): 6 to 8 s each on 8 vCPUs (Intel Xeon)."]}